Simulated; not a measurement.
{"formula": "NaFeW2O8", "space_group": "P2/c", "property": "altermagnetism and spin splitting", "method": {"name": "r²SCAN+U (U = 2.5 eV on Fe and 3 eV on W)", "program": "dft", "known_error": "Its classing of a given order agreed with a second analysis for all 137 antiferromagnets in our tests, so it is as sure as the calculated order and structure."}, "notes": ["In the calculated order, spins are opposed in half of the Fe–Fe pairs at 3.15 Å and in half at 4.55 Å. The real crystal's pattern can be another.", "The values leave out spin–orbit coupling.", "The remaining notes are on the crystal's structure and ground state.", "In our tests on oxides, the gap in r²SCAN with a U missed measured ones by 0.5 eV on average, and was about as often too wide as too narrow.", "r²SCAN+U can choose the wrong magnetic order, or give one to a crystal that really has none."], "values": {"is_altermagnet": false, "largest_spin_moment_within_a_sphere_μB": 3.96}, "measured": ["Measured: ordered moment 4.5 μB (single crystal, for Fe, 1.6 K, single-crystal neutron diffraction)."], "structure": {"cell": {"a": 9.878, "b": 5.762, "c": 4.961, "beta": 90.47}, "sites": [["Na", "2e", 0, 0.1913, 0.25], ["Fe", "2f", 0.5, 0.1686, 0.25], ["W", "4g", 0.262, 0.3165, 0.7415], ["O", "4g", 0.145, 0.1206, 0.6184], ["O", "4g", 0.17, 0.4113, 0.0496], ["O", "4g", 0.3744, 0.3763, 0.4274], ["O", "4g", 0.3902, 0.1247, 0.908]], "relaxed_in": "r²SCAN+U (U = 2.5 eV on Fe and 3 eV on W)", "starting_structure": "a calculated one from the Materials Project"}, "ground_state": {"method": "r²SCAN+U", "program": "dft", "energy_above_hull_meV_per_atom": 0, "magnetic_order": "antiferromagnetic"}, "notes_on_the_results": {"notes": ["It isn't an altermagnet, since a translation takes one spin's atoms to the other's, which makes the two spins' bands the same at every k-point. None of the orders that were searched is one."]}}